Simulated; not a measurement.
{"title": "F₂ breaking its F–F bond, on bare α-Al₂O₃(1-102)", "sort": "an etchant's dissociation", "process": "chemical etching, by neutral molecules or atoms in a vacuum, with no ions, light or solvent", "equation": "the surface + F₂(g) → 2 F (each on 1 Al)", "notation": "A star marks an atom that is bound to the rest of the solid, a dot a dangling bond, and (g) one molecule or atom in the gas.", "surface": "bare α-Al₂O₃(1-102).", "molecules": ["F₂, fluorine"], "series": [{"series": "A molecule breaks one of its bonds on a bare surface (the surface: bare α-Al₂O₃(1-102))", "what_changes": "the etchant", "here": "F₂"}, {"series": "A molecule breaks one of its bonds on a bare surface (the etchant: F₂)", "what_changes": "the surface and its site", "here": "bare α-Al₂O₃(1-102)"}], "method": {"slab": "The slab was cut from the bulk crystal, with 3 layers of five planes, of which the lowest is held. Its back is bare and relaxed. For this record DFT relaxed all but the 50 held atoms of the slab's 150 (Al₆₀O₉₀), in a periodic cell of 10.80 by 11.29 Å at 87° (1.22 nm²) that is 25 Å high. The cell's sides and the held atoms' places were set beforehand, with our DFT code, another plane-wave PAW code.", "dft": "Plane-wave PAW DFT in VASP 6.6.1, with a cutoff of 500 eV, the Γ point alone, Gaussian smearing of 0.01 eV and a dipole correction. Each gas is one molecule in a box, at the same cutoff. The PAW datasets are VASP's Al, F_GW_new and O_GW_new, whose projectors are applied in real space on slabs. Structures were converged on r²SCAN+rVV10's own forces, to 0.03 eV/Å unless a doubt says otherwise, by our optimiser, in which a learned potential only chooses the next point. Each energy is then a single point from a fresh start, with its total moment held at a whole number. Where a closed shell on a slab had orbitals that polarise easily, or a narrow gap, a start with opposed moments was tried too, and a triplet if that won, if the gap was narrow or, in r²SCAN+rVV10, if one atom had filled and empty levels close together. A molecule with a small gap was tried at other total moments. Other methods began from r²SCAN+rVV10's moments, and on a slab kept an open shell's total. The lowest state is given, and that search can miss a lower one. The values in HSE06-D3(BJ), rev-vdW-DF2 and RPBE are such single points on r²SCAN+rVV10's structures, and not those methods' own minima or saddles. RPBE has no dispersion term, so can put a state that dispersion binds, as it does a large adsorbed molecule, far too high. Short launches in RPBE start each run, seed its spins, and print the charges of r²SCAN+rVV10's orbitals, which they then hold still. Their energies and forces, of which VASP can warn, aren't used. HSE06's exact exchange is on VASP's coarser grid (PRECFOCK = Fast), which by an estimate puts about 1% of such cases off by 0.02 to 0.05 eV, or over 10% of a small value.", "search": "Paths were searched with the potential PET-MAD (PET-MAD-S 1.6, learned from r²SCAN without spin), with D3(BJ) added. From 3 choices of reacting atoms it relaxed 80 poses with the bonds half made, tried to climb from 16 of them to saddles, and drove the bonds from 10 other starts, and found 10 paths, repeats included. One of the lowest paths was then tried in DFT. A lower path, or another reaction altogether, may exist. Any barrier between the gas and the path's start wasn't searched for in DFT. Beside those counts, a second search from 40 new starts, with another learned potential, offered DFT no further path. The lowest product was also sought by a second search, from new starts.", "zero_point_terms": "They are harmonic, from the vibrations of 10 atoms at and around the reacting bonds, with all the others held. DFT's are from central differences of 0.03 Å, which soften the turning of an X–H, so that a free H₂'s or HF's reads up to about 200i cm⁻¹. "}, "known_errors": ["This sort of step hasn't been checked against measurements. Where 17 saddles from the same search were set against experiments, mostly for small molecules on silicon and metals, r²SCAN+rVV10's energy from the gas was off by 0.38 eV on average (70% of their mean size), and too low in 16. These checks, and any counts of repeated searches, are from calculations in our DFT code, another code. The quickest 26 of 28 steps that were searched afresh in both codes had the same sort of outcome, though in one a search found only a part of the path. Their r²SCAN+rVV10 barriers and other energies differed by a mean 0.018 eV (under 2%), and by at most 0.05 eV but for two reaction energies (0.13 and 0.28 eV), whose searches probably found different products. The other 2 weren't compared.", "In a random 44 steps with a whole barrier, a harder search from another seed moved that by a mean 0.04 eV (3%), and lowered no highest saddle by over 0.05 eV, but in two it found only a barrier 0.3 or 0.5 eV (5 or 48%) higher. Of eight with a partial or stray path, it lowered one by 1.05 eV (75% of those barriers' mean). Of 11 with no barrier, it gave a saddle in one. ", "Energies are electronic ones, extrapolated to no smearing, with no zero-point, thermal or entropy terms and no spin–orbit coupling. They hold for this slab and coverage, and the slab's size wasn't varied for this case."], "doubts": ["Some of these results are doubtful; see the notes after them."], "reacting_bonds": {"mechanism_searched": "One F–F bond parts. The halves were drawn towards open atoms of the surface, but are free to end anywhere, or to part further.", "site_and_mechanism": "with F drawn to Al and F to O", "bonds_to_break": ["F151–F152"], "pairs_that_the_search_drew_together": ["Al131–F151", "O141–F152"]}, "outcome": "No barrier was found along this path. DFT followed it downhill to the reacted state. It starts 0.10 eV below the reactants apart, with the gas's nearest atom 3.1 Å from one of the surface's. The lowest product found is another form of 2 F (each on 1 Al).", "values": [{"quantity": "barrier from the path's start to its end", "definition": "No saddle was found, in r²SCAN+rVV10. The other methods didn't test that.", "eV": {"r²SCAN+rVV10": 0.0}}, {"quantity": "reaction energy", "definition": "The energy of the path's end less that of the reactants apart. It's negative where the step releases energy. The product is the minimum in which this path ends, and may not be the lowest.", "eV": {"r²SCAN+rVV10": -4.02, "HSE06-D3(BJ)": -2.95, "rev-vdW-DF2": -3.98, "RPBE": -3.66}, "agreement": "The slab's 3 methods with dispersion agree on the sign, and span 1.07 eV, or 27% of r²SCAN+rVV10's value. RPBE, without dispersion, has the same sign as r²SCAN+rVV10.", "zero_point_term_to_add_eV": {"r²SCAN+rVV10": 0.0}}, {"quantity": "reaction energy to the lowest product found", "definition": "The energy of the same bond's splitting, to the lowest product of a separate search over sites and conformers, which a learned potential proposed and DFT relaxed. No path to that product was calculated. Its route or site: with F drawn to Al and F to O. In it Al131 is bonded to F151, O141, O121, O126 and O146; O141 is bonded to O146, Al131 and Al111; F151 is bonded to Al131; F152 is bonded to Al136. The lowest product also has O141–O146 formed, and O101–Al131 and Al136–O141 parted, which its energy includes.", "eV": {"r²SCAN+rVV10": -4.36, "HSE06-D3(BJ)": -4.15, "rev-vdW-DF2": -4.22, "RPBE": -4.01}, "agreement": "The slab's 3 methods with dispersion agree on the sign, and span 0.21 eV, or 5% of r²SCAN+rVV10's value. RPBE, without dispersion, has the same sign as r²SCAN+rVV10."}], "notes": ["HSE06-D3(BJ)'s values, and any that build on them, are less sure for the path's end, where r²SCAN+rVV10's gap is under 0.3 eV, since exact exchange on so few k-points can open a false gap."], "states": {"about": "All of these are r²SCAN+rVV10's, unless a key names another method. An atom's number is its place in the cell, and a bonded neighbour is any atom within about 1.3 times the sum of the covalent radii, which at a saddle can be a mere contact. Energies count from the surface before the step, with any arriving gas far away. An atom's moment is that within its Voronoi cell. A slab's gap and edges are those of the whole thin slab at its k-points, surface states and underside included, so they aren't the material's own. Where a molecule has no bound empty level, its LUMO is a state of its box. The dipole is the whole cell's, and is positive where its positive end is on top. Bader's charges are from VASP's smooth valence density, in basins that critic2 found, and in tests lay up to 0.23 e from those of our DFT code (about 6% of Si's, and 10% of H's). ", "in_order": [{"state": "the surface before the step", "is": "a minimum", "bonded_neighbours_Å": {"Al131": "O141 1.77, O146 1.83, O101 1.87, O121 1.89, O126 1.98", "O141": "Al131 1.77, Al136 1.83, Al111 1.93"}, "bader_charges_e": {"Al131": 2.5, "O141": -1.65}, "gap_eV": {"r²SCAN+rVV10": 4.76, "HSE06-D3(BJ)": 5.74}, "band_edges_from_the_vacuum_eV": {"r²SCAN+rVV10": {"highest_filled": -6.57, "lowest_empty": -1.81}, "HSE06-D3(BJ)": {"highest_filled": -7.38, "lowest_empty": -1.64}}, "dipole_e_Å": -0.01}, {"state": "the arriving gas", "is": "a molecule of F₂", "lengths_Å": {"F151–F152": 1.4}, "bonded_neighbours_Å": {"F151": "F152 1.40", "F152": "F151 1.40"}, "bader_charges_e": {"F151": 0.0, "F152": 0.0}, "homo_lumo_gap_eV": {"r²SCAN+rVV10": 4.66, "HSE06-D3(BJ)": 7.13}}, {"state": "the path's start", "is": "no minimum, but the point from which DFT's free relaxation began, as the potential's search placed it", "energy_eV": -0.1, "lengths_Å": {"F151–F152": 1.4, "Al131–F151": 4.25, "O141–F152": 3.07}}, {"state": "the path's end", "is": "a minimum", "energy_eV": -4.02, "lengths_Å": {"F151–F152": 3.04, "Al131–F151": 3.65, "O141–F152": 2.92}, "bonded_neighbours_Å": {"Al131": "F152 1.67, O141 1.82, O146 1.91, O121 1.93, O126 2.04, O101 2.33", "O141": "Al131 1.82, Al136 1.87, Al111 1.92", "F151": "Al138 1.66", "F152": "Al131 1.67"}, "bader_charges_e": {"Al131": 2.52, "O141": -1.45, "F151": -0.85, "F152": -0.84, "sum over the atoms from the gas": -1.69}, "moments_muB": {"cell": 2.0, "O143": 0.57, "O146": 0.33, "O141": 0.25, "O147": 0.17}, "gap_eV": {"r²SCAN+rVV10": 0.21, "HSE06-D3(BJ)": 0.69}, "dipole_e_Å": -0.74, "other_bonds_since_the_reactants": "Al131–F152 and Al138–F151 formed, and O101–Al131 and O108–Al138 parted"}]}, "structures": {"about": "Positions in Å of the reacting groups and the atoms that hold them, with the vacuum along +z. The minima and saddles are r²SCAN+rVV10's. The slab is periodic in its plane, so two bonded atoms may be printed a cell apart.", "the path's start": "O101 2.37 0.94 12.86; Al111 1.26 2.38 13.31; O121 4.72 1.79 14.07; O126 3.95 -0.71 14.07; Al131 3.08 1.00 14.59; Al136 2.44 4.25 14.58; Al138 6.62 2.00 14.58; O141 2.20 2.49 14.99; O146 1.73 -0.17 15.00; F151 2.59 2.49 18.54; F152 2.24 1.33 17.83", "the path's end": "O101 2.37 0.91 12.85; Al111 1.33 2.31 13.31; O121 4.75 1.79 14.10; O126 3.99 -0.71 14.07; Al131 3.26 0.95 15.00; Al136 2.40 4.28 14.56; Al138 6.50 2.18 15.01; O141 2.25 2.46 14.98; O146 1.68 -0.11 14.98; F151 6.08 2.72 16.53; F152 3.90 0.59 16.50"}, "notes_on_the_results": {"doubts": ["A lower electronic state turned up at the path's end, and was relaxed there. The path itself was followed in a higher one.", "The total spin changes between the path's start and the path's end. The crossing between the spin states wasn't calculated, and may lie higher or slow the step."]}, "run_times": ["search for the step's paths with the learned potential PET-MAD and D3(BJ) (152 atoms): 1,282 s on 16 vCPUs (AMD EPYC).", "starts for a second search with the learned potential PET-MAD and D3(BJ) (152 atoms): 498 s on 8 vCPUs (AMD EPYC).", "searches for saddles and their ends with a learned potential, and not DFT (152 atoms): 56 s on one shared H100.", "r²SCAN+rVV10 relaxation in VASP, with the learned potential PET-MAD choosing the steps, 6 runs (150 to 152 atoms): 277 to 3,107 s each on 32 vCPUs (AMD EPYC, Intel Xeon).", "r²SCAN+rVV10 single point in VASP, after a rough start in RPBE, 10 runs (150 to 152 atoms): 253 to 12,399 s each on 32 vCPUs (AMD EPYC, Intel Xeon).", "r²SCAN+rVV10 relaxation of a molecule in VASP, with the learned potential PET-MAD choosing the steps (2 atoms): 123 s on 8 vCPUs (AMD EPYC).", "r²SCAN+rVV10 single point of a molecule in VASP, after a rough start in RPBE (2 atoms): 95 s on 8 vCPUs (AMD EPYC).", "r²SCAN+rVV10 search for saddles and their ends in VASP, with the learned potential PET-MAD choosing the steps, 2 runs (152 atoms): 12,086 to 22,549 s each on 32 vCPUs (AMD EPYC).", "search for the lowest product with the learned potential PET-MAD and D3(BJ) (152 atoms): 298 s on 16 vCPUs (Intel Xeon).", "first guesses at the step's saddles with the learned potential PET-MAD and D3(BJ) (152 atoms): 304 s on 16 vCPUs (Intel Xeon).", "relaxations with a learned potential, and not DFT (152 atoms): 51 s on one shared H100.", "checks of the proposed structures with the learned potential PET-MAD and D3(BJ) (152 atoms): 19 s on 8 vCPUs (AMD EPYC).", "rev-vdW-DF2 single point in VASP, after a rough start in RPBE, 3 runs (150 to 152 atoms): 195 to 952 s each on 16 vCPUs (AMD EPYC).", "RPBE single point in VASP, after a rough start in RPBE, 3 runs (150 to 152 atoms): 208 to 622 s each on 16 vCPUs (AMD EPYC).", "HSE06-D3(BJ) single point in VASP, after a rough start in RPBE, 3 runs (150 to 152 atoms): 417 to 5,462 s each on 32 vCPUs (AMD EPYC, Intel Xeon).", "rev-vdW-DF2 single point of a molecule in VASP, after a rough start in RPBE (2 atoms): 82 s on 8 vCPUs (AMD EPYC).", "RPBE single point of a molecule in VASP, after a rough start in RPBE (2 atoms): 48 s on 8 vCPUs (AMD EPYC).", "HSE06-D3(BJ) single point of a molecule in VASP, after a rough start in RPBE (2 atoms): 30 s on 8 vCPUs (AMD EPYC).", "r²SCAN+rVV10 force constants by finite differences in VASP, 2 runs (150 to 152 atoms): 6,306 to 12,264 s each on 32 vCPUs (AMD EPYC).", "r²SCAN+rVV10 force constants by finite differences in VASP (2 atoms): 323 s on 8 vCPUs (AMD EPYC)."]}